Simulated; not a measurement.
{"material": "amorphous Si₅₄N₃₆H₁₀ at 2.268 g/cm³", "family": "covalent amorphous films", "design": {"base": "Si", "second": "H", "second_percent": 10, "third": "N", "third_percent": 36, "fourth": null, "fourth_percent": 0, "packing": 85}, "nominal_atomic_percent": {"H": 10.0, "N": 36.0, "Si": 54.0}, "method": "One cell of this glass, which learned potentials quenched from the melt and DFT then relaxed. One cell's values scatter about the glass's. Springs hindered gas molecules from forming while it was hot, and where there is Si they also hinder any O from bonding to C or H. The density is an input. So fast a quench leaves far more dangling bonds than a real film has, and the composition may really crystallise or unmix. VASP then calculated the cells in r²SCAN+rVV10 at one k-point, without spin. A cell counts as relaxed if no force is over 0.15 eV/Å. A learned potential proposes how the ions follow a strain or a field, and directions in which it slides are pinned. That can leave one cell's modulus a fifth too high. The moduli are Voigt's averages, an upper bound. Neighbours are counted within 0.4 Å of the sum of their covalent radii but not across four-membered rings, and their means are over the atoms other than hydrogen. The mean bond length averages each kind of bond's median, and leaves out bonds to hydrogen. The formation energy is from the elements' crystals and molecules, whose runs had their own cutoff and k-meshes, with no correction. The electrons' responses are plain r²SCAN's. The spectrum is of independent electrons on a finer mesh, with the empty bands raised by HSE06's shift. The index is at 633 nm, from ε∞ in a finite field, with that spectrum's dispersion. A defect's absorption can pull a cell's index below √ε∞.", "check_against_measurements": {"summary": "Against measurements on deposited films, at their measured densities, this method's mean error, and its root-mean-square error in a change, were: Young's modulus 15% high and 31% (9 cases, and 4 with no value); index 31% high and 76% (10 cases, and 7 with no value); dielectric constant κ 4% low and 23% (13 cases, and 1 with no value). Over amorphous materials of all sorts, they were 1% high and 2% for 50 bond lengths, and 1% high and 13% for 53 coordination numbers. The index did no better than predicting no change. No formation energy or thermal conductivity was compared.", "properties": {"Young's modulus": {"bar": "missed, with an error in a change of 31%, against a bar of 22% and 143% for predicting no change", "least_change_taken_as_resolved": "37%"}, "dielectric constant κ": {"bar": "missed, with an error in a change of 23%, against a bar of 15% and 40% for predicting no change", "least_change_taken_as_resolved": "27%"}, "mean bond length": {"bar": "missed, with an error in a change of 2.7% among films, against a bar of 2% and 22% for predicting no change", "least_change_taken_as_resolved": "4%"}, "mean coordination number": {"bar": "missed, with an error in a change of 13% (15% among films), against a bar of 10% and 69% for predicting no change", "least_change_taken_as_resolved": "17%"}}, "failed": {"refractive index": "an error in a change of 76%, against a bar of 3.5% and 18% for predicting no change"}}, "atoms_in_the_cell": {"H": 11, "N": 39, "Si": 58}, "density_g_per_cm3": 2.268, "youngs_modulus_gpa": 121.766, "mean_coordination": 3.598, "mean_bond_length_angstrom": 1.95, "formation_energy_ev_per_atom": -0.546, "pressure_gpa": -2.24, "static_dielectric_constant": 11.268, "refractive_index": 2.767, "bulk_modulus_gpa": 73.71, "shear_modulus_gpa": 49.714, "electronic_dielectric_constant": 6.467, "hse06_gap_between_levels_at_gamma_ev": 1.201, "failures": [], "structure_from_the_learned_potential": {"cubic_cell_side_angstrom": 11.698, "positions_angstrom": {"H": [[4.499, 1.845, 7.618], [5.918, 6.068, 6.964], [6.631, 3.75, 1.964], [8.371, 4.952, 3.681], [4.569, 4.427, 0.648], [3.696, 7.015, 3.578], [4.722, 8.284, 6.366], [2.612, 0.557, 10.161], [0.11, 10.546, 10.68], [5.76, 6.83, 1.418], [2.988, 7.07, 5.905]], "N": [[0.243, 10.233, 5.658], [11.304, 7.16, 0.875], [1.132, 0.363, 7.468], [4.397, 8.252, 11.401], [9.735, 7.051, 4.537], [8.896, 8.303, 2.141], [1.307, 5.043, 5.737], [4.676, 9.072, 2.34], [9.674, 8.812, 6.677], [7.411, 0.029, 5.397], [10.447, 6.002, 7.295], [4.727, 10.683, 9.956], [11.338, 5.802, 10.053], [1.469, 6.703, 8.028], [0.45, 7.653, 5.673], [1.079, 6.125, 3.156], [0.809, 9.43, 8.469], [9.389, 10.043, 4.308], [5.428, 10.464, 7.42], [2.446, 9.308, 4.105], [2.509, 2.582, 6.582], [9.07, 2.189, 4.677], [10.865, 4.346, 4.001], [1.783, 3.242, 3.822], [4.643, 0.259, 2.395], [2.613, 0.475, 4.499], [9.994, 0.156, 6.442], [0.129, 2.356, 5.815], [4.979, 10.47, 4.751], [2.553, 10.255, 0.048], [10.487, 8.35, 10.239], [3.605, 8.528, 8.725], [4.064, 1.144, 8.215], [2.22, 8.009, 1.617], [2.829, 10.128, 6.605], [11.534, 8.805, 3.139], [0.68, 4.082, 8.231], [7.038, 10.313, 2.833], [1.611, 7.807, 10.607]], "Si": [[2.376, 1.509, 7.999], [4.868, 8.931, 9.896], [10.223, 10.263, 5.829], [7.312, 1.083, 9.279], [1.912, 8.115, 8.928], [4.145, 9.281, 7.279], [11.305, 1.111, 7.1], [7.726, 2.914, 1.382], [3.548, 11.424, 10.974], [1.543, 3.565, 11.684], [0.72, 7.339, 2.151], [0.821, 8.973, 4.627], [1.656, 6.625, 6.3], [6.339, 10.465, 5.961], [2.945, 0.557, 2.747], [1.174, 3.669, 6.686], [0.113, 5.701, 8.422], [9.62, 5.293, 10.221], [11.688, 7.263, 10.914], [1.219, 10.401, 7.111], [8.117, 11.161, 3.85], [9.704, 5.584, 3.501], [5.263, 11.663, 8.642], [9.364, 11.437, 9.598], [4.827, 0.99, 0.762], [0.874, 4.799, 4.061], [9.619, 3.867, 0.43], [10.478, 7.313, 6.115], [7.888, 8.726, 6.917], [8.815, 11.252, 0.235], [7.18, 6.59, 7.569], [7.119, 8.279, 9.237], [7.707, 9.4, 1.456], [0.668, 1.428, 0.7], [1.606, 11.064, 1.245], [8.521, 2.691, 7.922], [9.582, 6.898, 1.282], [8.981, 5.145, 7.944], [3.282, 8.28, 2.965], [8.777, 1.518, 3.004], [5.535, 8.259, 1.056], [5.349, 10.49, 3.042], [11.138, 9.801, 9.575], [0.953, 2.833, 9.454], [10.452, 1.888, 9.12], [9.77, 8.515, 3.578], [11.088, 1.092, 2.703], [11.26, 10.43, 2.047], [3.805, 3.146, 0.574], [1.921, 1.967, 5.061], [3.245, 10.591, 5.011], [2.692, 8.538, 0.069], [7.022, 1.173, 11.666], [8.935, 7.543, 10.641], [8.602, 1.185, 6.024], [10.173, 1.585, 11.697], [2.269, 2.715, 2.25], [10.699, 2.684, 4.428]]}}, "structure_relaxed_by_dft": {"cubic_cell_side_angstrom": 11.698, "positions_angstrom": {"H": [[4.485, 1.882, 7.675], [5.937, 6.002, 6.871], [6.416, 3.548, 2.007], [8.421, 4.934, 3.701], [4.618, 4.427, 0.674], [3.743, 7.024, 3.604], [4.72, 8.258, 6.342], [2.549, 0.492, 10.105], [0.083, 10.605, 10.636], [5.792, 6.838, 1.413], [3.004, 7.073, 5.939]], "N": [[0.25, 10.233, 5.634], [11.316, 7.107, 0.896], [1.121, 0.349, 7.452], [4.404, 8.262, 11.399], [9.731, 7.067, 4.591], [8.885, 8.255, 2.135], [1.307, 5.038, 5.757], [4.689, 9.077, 2.337], [9.685, 8.846, 6.679], [7.427, 0.039, 5.346], [10.447, 6.005, 7.293], [4.716, 10.673, 9.933], [11.299, 5.789, 10.056], [1.456, 6.685, 8.044], [0.462, 7.66, 5.698], [1.149, 6.163, 3.216], [0.806, 9.417, 8.464], [9.404, 10.037, 4.29], [5.413, 10.473, 7.381], [2.452, 9.311, 4.096], [2.495, 2.575, 6.599], [9.076, 2.199, 4.621], [10.907, 4.355, 3.978], [1.828, 3.251, 3.833], [4.676, 0.277, 2.35], [2.635, 0.49, 4.485], [10.001, 0.177, 6.399], [0.123, 2.36, 5.805], [4.983, 10.503, 4.717], [2.55, 10.246, 0.055], [10.483, 8.344, 10.269], [3.599, 8.519, 8.715], [4.046, 1.145, 8.23], [2.23, 8.006, 1.625], [2.83, 10.121, 6.594], [11.537, 8.778, 3.138], [0.646, 4.059, 8.244], [7.063, 10.313, 2.796], [1.602, 7.801, 10.616]], "Si": [[2.354, 1.497, 8.017], [4.868, 8.924, 9.882], [10.235, 10.282, 5.808], [7.303, 1.059, 9.223], [1.905, 8.102, 8.936], [4.142, 9.262, 7.258], [11.295, 1.122, 7.104], [7.589, 2.903, 1.339], [3.521, 11.413, 10.948], [1.545, 3.647, 11.661], [0.732, 7.326, 2.164], [0.829, 8.961, 4.622], [1.66, 6.621, 6.317], [6.326, 10.481, 5.914], [2.975, 0.56, 2.722], [1.161, 3.667, 6.702], [0.098, 5.683, 8.435], [9.557, 5.316, 10.173], [11.677, 7.24, 10.93], [1.217, 10.388, 7.102], [8.155, 11.156, 3.806], [9.73, 5.622, 3.539], [5.262, 11.66, 8.622], [9.377, 11.455, 9.599], [4.816, 1.009, 0.707], [0.917, 4.808, 4.074], [9.428, 4.083, 0.508], [10.485, 7.335, 6.143], [7.902, 8.731, 6.894], [8.842, 11.273, 0.226], [7.166, 6.581, 7.477], [7.117, 8.252, 9.174], [7.736, 9.384, 1.404], [0.71, 1.477, 0.733], [1.604, 11.059, 1.267], [8.542, 2.691, 7.909], [9.614, 6.786, 1.366], [8.969, 5.147, 7.905], [3.298, 8.275, 2.971], [8.781, 1.546, 2.952], [5.542, 8.264, 1.054], [5.372, 10.508, 3.004], [11.122, 9.788, 9.568], [0.914, 2.806, 9.476], [10.442, 1.846, 9.14], [9.762, 8.49, 3.571], [11.226, 1.042, 2.775], [11.239, 10.386, 2.017], [3.804, 3.185, 0.565], [1.947, 1.974, 5.065], [3.244, 10.595, 4.999], [2.69, 8.532, 0.075], [7.014, 1.117, 11.614], [8.91, 7.551, 10.636], [8.604, 1.205, 5.996], [10.119, 1.755, 0.63], [2.32, 2.724, 2.255], [10.711, 2.703, 4.416]]}}, "run_times": ["melt and quenches on learned NEPs in LAMMPS, and an anneal on PET-MAD-S 1.6, 6 runs (105 to 109 atoms): 4,691 to 6,679 s each on 4 vCPUs (AMD EPYC).", "r²SCAN+rVV10 relaxation in VASP, 6 runs (105 to 109 atoms): 409 to 1,550 s each on 16 vCPUs (AMD EPYC, Intel Xeon).", "r²SCAN response to a field in VASP, 4 runs (108 to 109 atoms): 1,002 to 2,530 s each on 16 vCPUs (AMD EPYC, Intel Xeon).", "r²SCAN response to a field in VASP (again, by damped steps, as the Born charges had missed their sum rule), 3 runs (108 to 109 atoms): 2,239 to 5,019 s each on 16 vCPUs (AMD EPYC, Intel Xeon).", "r²SCAN+rVV10 force constants in VASP, 4 runs (108 to 109 atoms): 698 to 1,229 s each on 16 vCPUs (AMD EPYC, Intel Xeon).", "r²SCAN+rVV10 elastic constants in VASP, 6 runs (105 to 109 atoms): 845 to 1,947 s each on 16 vCPUs (AMD EPYC, Intel Xeon).", "HSE06 levels in VASP, 4 runs (108 to 109 atoms): 115 to 173 s each on 16 vCPUs (AMD EPYC, Intel Xeon).", "r²SCAN optical spectrum in VASP, 4 runs (108 to 109 atoms): 595 to 924 s each on 16 vCPUs (AMD EPYC, Intel Xeon)."]}